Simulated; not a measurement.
{"title": "H• breaking the Si–O back bond of (*O)₃SiF, from the Si side, on α-cristobalite SiO₂(101) with 4.9 F per nm²", "sort": "a radical's attack on a back bond", "process": "chemical etching, by neutral molecules or atoms in a vacuum, with no ions, light or solvent", "equation": "(*O)₃SiF + H(g) → (*O)₂SiHF + *O•", "notation": "A star marks an atom that is bound to the rest of the solid, a dot a dangling bond, and (g) one molecule or atom in the gas.", "surface": "α-cristobalite SiO₂(101) with 4.9 F per nm².", "molecules": ["H, hydrogen atom"], "series": [{"series": "A radical breaks one of a surface atom's bonds (the surface: α-cristobalite SiO₂(101) with 4.9 F per nm²; the site: 1; the bond: to *O (a back bond); the atom's end groups: F; the atom's bonds to the solid: 3; the atom that the radical attacks: the reacting one)", "what_changes": "the etchant", "here": "H"}, {"series": "A radical breaks one of a surface atom's bonds (the etchant: H; the surface: α-cristobalite SiO₂(101) with 4.9 F per nm²; the site: 1; the bond: to *O (a back bond); the atom's end groups: F; the atom's bonds to the solid: 3)", "what_changes": "the atom that the radical attacks", "here": "the reacting one"}, {"series": "A radical breaks one of a surface atom's bonds (the etchant: H; the atom's end groups: F; the atom's bonds to the solid: 3; the atom that the radical attacks: the reacting one; the kind of bond: one to the solid)", "what_changes": "the surface and its site, and where an atom has unlike bonds the one that breaks", "here": "α-cristobalite SiO₂(101) with 4.9 F per nm²; site 1; (*O)₃SiF; bond to *O (a back bond)"}, {"series": "A radical breaks one of a surface atom's bonds (the etchant: H; the surface: α-cristobalite SiO₂(101) with 4.9 F per nm²; the site: 1; the atom's end groups at first: F; the atom that the radical attacks: the reacting one; the kind of bond: one to the solid; the earlier steps' gas: HF)", "what_changes": "the number of earlier steps on that atom", "here": "0, (*O)₃SiF, bond to *O (a back bond)"}], "method": {"slab": "The slab was cut from the bulk crystal, with two sheets of tetrahedra. Its lowest layers are held at the bulk's places, and their cut bonds are capped with H. Its top was annealed with the learned potential PET-MAD-S 1.6, and r²SCAN+rVV10 then chose among several forms. For this record DFT relaxed all but the 40 held atoms of the slab's 104 (Si₃₂H₈O₅₆F₈), in a periodic cell of 12.86 by 12.86 Å at 99° (1.63 nm²) that is 22.5 Å high. The cell's sides and the held atoms' places were set beforehand, with our DFT code, another plane-wave PAW code.", "dft": "Plane-wave PAW DFT in VASP 6.6.1, with a cutoff of 500 eV, the Γ point alone, Gaussian smearing of 0.01 eV and a dipole correction. Each gas is one molecule in a box, at the same cutoff. The PAW datasets are VASP's F_GW_new, H_GW, O_GW_new and Si, whose projectors are applied in real space on slabs. Structures were converged on r²SCAN+rVV10's own forces, to 0.03 eV/Å unless a doubt says otherwise, by our optimiser, in which a learned potential only chooses the next point. Each energy is then a single point from a fresh start, with its total moment held at a whole number. Where a closed shell on a slab had orbitals that polarise easily, or a narrow gap, a start with opposed moments was tried too, and a triplet if that won, if the gap was narrow or, in r²SCAN+rVV10, if one atom had filled and empty levels close together. A molecule with a small gap was tried at other total moments. Other methods began from r²SCAN+rVV10's moments, and on a slab kept an open shell's total. The lowest state is given, and that search can miss a lower one. The values in HSE06-D3(BJ), rev-vdW-DF2 and RPBE are such single points on r²SCAN+rVV10's structures, and not those methods' own minima or saddles. RPBE has no dispersion term, so can put a state that dispersion binds, as it does a large adsorbed molecule, far too high. Short launches in RPBE start each run, seed its spins, and print the charges of r²SCAN+rVV10's orbitals, which they then hold still. Their energies and forces, of which VASP can warn, aren't used. HSE06's exact exchange is on VASP's coarser grid (PRECFOCK = Fast), which by an estimate puts about 1% of such cases off by 0.02 to 0.05 eV, or over 10% of a small value.", "search": "Paths were searched with the potential PET-MAD (PET-MAD-S 1.6, learned from r²SCAN without spin), with D3(BJ) added. From 3 choices of reacting atoms it relaxed 80 poses with the bonds half made, tried to climb from 6 of them to saddles, and drove the bonds from 26 other starts, and found 0 paths. 2 of the lowest paths were then tried in DFT. The record gives one that runs downhill from the gas if there is one, and otherwise the lowest, preferring those without side reactions. Each saddle has a negative curvature in DFT, and was followed down on both sides. A lower path, or another reaction altogether, may exist. Any barrier between the gas and the path's start wasn't searched for in DFT. Beside those counts, a second search from 25 new starts, with another learned potential, offered DFT two further paths. The path that is given came from it. Paths that begin after some other reaction were refused. The lowest product was also sought by a second search, from new starts. Products with no other broken bond were also sought from every side of the bond. In a further try DFT led the etchant to the bond along 4 open lines, which PET-MAD had helped to choose. On a line, one of the etchant's atoms was held near points 0.2 Å apart while the rest relaxed roughly, and was then let go. Saddles were sought freely from the humps of any line that ended as asked. Of 4 starts, none gave the step's new bonds with no other change, and none took the etchant to another atom or bond. The adsorbed complex was relaxed from a minimum that this try or an earlier search had met.", "clusters": "A value “on a cluster” is the slab's in HSE06-D3(BJ), plus the named method's less HSE06-D3(BJ)'s on H6FO3Si2, which is cut from each structure around the reacting atoms, with H on its 5 cut bonds. A gas is its own cluster. Those runs are PySCF's, all-electron and scalar-relativistic (X2C), with density fitting and no counterpoise correction. The functionals are in x2c-TZVPPall with added diffuse functions, and the VV10 and rVV10 terms are evaluated on densities that were converged without them. CCSD(T) is on restricted Hartree–Fock orbitals in x2c-TZVPPall, with a frozen core, and without the empty natural orbitals that MP2 and HSE06 hardly fill. MP2 adds those orbitals and the step to x2c-QZVPPall with diffuse functions, without extrapolating. Whatever the cluster leaves out, such as most of a molecule's binding by dispersion, stays the hybrid's. As a test of the cut, the change from r²SCAN+rVV10 to HSE06-D3(BJ) in the barrier differs by 0.02 eV between cluster and slab, or 1% of that value. In six steps of deposition, ωB97M-V's values on a cluster lay a mean 0.07 eV (6%) from its values on the whole slab in our DFT code, mostly binding more, and 0.19 eV (25%) for one adsorption.", "zero_point_terms": "They are harmonic, from the vibrations of 7 atoms at and around the reacting bonds, with all the others held. DFT's are from central differences of 0.03 Å, which soften the turning of an X–H, so that a free H₂'s or HF's reads up to about 200i cm⁻¹. "}, "known_errors": ["For five abstractions of H from silanes and germane by H or Br atoms in the gas, whose measured activation energies are 0.03 to 0.22 eV, r²SCAN+rVV10 and HSE06-D3(BJ) gave no barrier, and CCSD(T) on r²SCAN+rVV10's paths was 67% too low, so all missed our mark. The highest step of one atom's removal didn't predict the measured activation energies of eight whole etches of Si and SiO₂, and missed our mark. Three of those, all by halogens or their atoms, had a stage for which no path to a stable product was found, and the other five were off by 0.8 eV on average (about 80%). These checks, and any counts of repeated searches, are from calculations in our DFT code, another code. The quickest 26 of 28 steps that were searched afresh in both codes had the same sort of outcome, though in one a search found only a part of the path. Their r²SCAN+rVV10 barriers and other energies differed by a mean 0.018 eV (under 2%), and by at most 0.05 eV but for two reaction energies (0.13 and 0.28 eV), whose searches probably found different products. The other 2 weren't compared.", "In a random 44 steps with a whole barrier, a harder search from another seed moved that by a mean 0.04 eV (3%), and lowered no highest saddle by over 0.05 eV, but in two it found only a barrier 0.3 or 0.5 eV (5 or 48%) higher. Of eight with a partial or stray path, it lowered one by 1.05 eV (75% of those barriers' mean). Of 11 with no barrier, it gave a saddle in one. ", "Energies are electronic ones, extrapolated to no smearing, with no zero-point, thermal or entropy terms and no spin–orbit coupling. They hold for this slab and coverage, and the slab's size wasn't varied for this case.", "A radical's barrier depends on the side from which it comes, and even a harder search can miss the best side. "], "doubts": ["Semilocal DFT spreads an unpaired electron too widely, which usually lowers a radical's barriers, and can remove them.", "Some of these results are doubtful; see the notes after them."], "reacting_bonds": {"mechanism_searched": "The radical binds to the reacting Si atom, and the bond parts. An attack on the bond's other atom is another step.", "site_and_mechanism": "directly", "bonds_to_form": ["Si81–H105"], "bonds_to_break": ["Si81–O57"]}, "outcome": "One saddle was found on the path.", "values": [{"quantity": "barrier", "definition": "The energy of the saddle less that of the adsorbed complex. The path itself starts 0.03 eV above the latter, and no barrier between those two was calculated.", "eV": {"r²SCAN+rVV10": 1.86, "CCSD(T) on a cluster": 2.05, "HSE06-D3(BJ)": 1.93, "rev-vdW-DF2": 1.7, "RPBE": 1.56, "ωB97M-V on a cluster": 1.91}, "agreement": "The slab's 3 methods with dispersion span 0.23 eV, or 12% of r²SCAN+rVV10's value.", "zero_point_term_to_add_eV": {"r²SCAN+rVV10": 0.13}}, {"quantity": "saddle's energy from the gas", "definition": "The energy of the saddle less that of the reactants apart. It's negative where the saddle lies below the gas's level.", "eV": {"r²SCAN+rVV10": 1.78, "CCSD(T) on a cluster": 2.03, "HSE06-D3(BJ)": 1.89, "rev-vdW-DF2": 1.63, "RPBE": 1.64, "ωB97M-V on a cluster": 1.91}, "agreement": "The slab's 3 methods with dispersion agree on the sign, and span 0.26 eV, or 15% of r²SCAN+rVV10's value. RPBE, without dispersion, has the same sign as r²SCAN+rVV10.", "zero_point_term_to_add_eV": {"r²SCAN+rVV10": 0.16}}, {"quantity": "reverse barrier", "definition": "The energy of the saddle less that of the path's end.", "eV": {"r²SCAN+rVV10": 0.06, "CCSD(T) on a cluster": 0.02, "HSE06-D3(BJ)": 0.02, "rev-vdW-DF2": 0.06, "RPBE": 0.03, "ωB97M-V on a cluster": 0.02}, "agreement": "The slab's 3 methods with dispersion span 0.04 eV.", "zero_point_term_to_add_eV": {"r²SCAN+rVV10": -0.01}}, {"quantity": "largest rise", "definition": "Each method's own largest rise from one state to a later one, between the reactants and the products, among the states that it calculated. In r²SCAN+rVV10 it's from the adsorbed complex to the saddle.", "eV": {"r²SCAN+rVV10": 1.86, "CCSD(T) on a cluster": 2.05, "HSE06-D3(BJ)": 1.93, "rev-vdW-DF2": 1.7, "RPBE": 1.64, "ωB97M-V on a cluster": 1.91}, "agreement": "The slab's 3 methods with dispersion span 0.23 eV, or 12% of r²SCAN+rVV10's value.", "zero_point_term_to_add_eV": {"r²SCAN+rVV10": 0.13}}, {"quantity": "adsorption energy", "definition": "The energy of the adsorbed complex less that of the reactants apart. It's negative where the gas binds, before it reacts. Only places near the reacting sites were searched.", "eV": {"r²SCAN+rVV10": -0.08, "CCSD(T) on a cluster": -0.03, "HSE06-D3(BJ)": -0.04, "rev-vdW-DF2": -0.07, "RPBE": 0.08, "ωB97M-V on a cluster": 0.0}, "agreement": "The slab's 3 methods with dispersion agree on the sign, and span 0.04 eV. RPBE, without dispersion, has the opposite sign to r²SCAN+rVV10.", "zero_point_term_to_add_eV": {"r²SCAN+rVV10": 0.03}}, {"quantity": "reaction energy", "definition": "The energy of the path's end less that of the reactants apart. It's negative where the step releases energy. The product is the minimum in which this path ends, and may not be the lowest.", "eV": {"r²SCAN+rVV10": 1.72, "CCSD(T) on a cluster": 2.01, "HSE06-D3(BJ)": 1.88, "rev-vdW-DF2": 1.57, "RPBE": 1.61, "ωB97M-V on a cluster": 1.9}, "agreement": "The slab's 3 methods with dispersion agree on the sign, and span 0.31 eV, or 18% of r²SCAN+rVV10's value. RPBE, without dispersion, has the same sign as r²SCAN+rVV10.", "zero_point_term_to_add_eV": {"r²SCAN+rVV10": 0.17}}], "rate_constants": {"about": "log₁₀ of rates in s⁻¹ over one saddle at one site, by harmonic transition-state theory. Each takes its method's energies, and r²SCAN+rVV10's quantum vibrations of the atoms that the zero-point terms cover, with those under 50 cm⁻¹ raised to that. The spread is that of the methods with dispersion. It isn't the whole error, since tunnelling, other paths, anharmonic motion and the other atoms' entropy are left out. None is given where a barrier is too low for the theory, or from a molecule that the method binds by under 3kT. They haven't been checked against measurements, and aren't rates of growth or etching.", "tables": [{"of": "From the gas over the saddle. It's for a free site and an ideal gas at 1 Torr, and holds while adsorbed molecules mostly desorb again. None is given where they would mostly fill the site.", "rates": [{"celsius": 25, "log10_per_second": {"r²SCAN+rVV10": -27.3, "CCSD(T) on a cluster": -31.5, "HSE06-D3(BJ)": -29.2, "rev-vdW-DF2": -24.8, "RPBE": -24.9, "ωB97M-V on a cluster": -29.5}, "spread_in_decades": 6.7}, {"celsius": 250, "log10_per_second": {"r²SCAN+rVV10": -13.4, "CCSD(T) on a cluster": -15.8, "HSE06-D3(BJ)": -14.5, "rev-vdW-DF2": -12.0, "RPBE": -12.1, "ωB97M-V on a cluster": -14.7}, "spread_in_decades": 3.8}, {"celsius": 600, "log10_per_second": {"r²SCAN+rVV10": -6.1, "CCSD(T) on a cluster": -7.5, "HSE06-D3(BJ)": -6.8, "rev-vdW-DF2": -5.2, "RPBE": -5.3, "ωB97M-V on a cluster": -6.9}, "spread_in_decades": 2.3}]}, {"of": "Backwards from the path's end over the saddle.", "rates": [{"celsius": 25, "log10_per_second": {"r²SCAN+rVV10": 11.5, "CCSD(T) on a cluster": null, "HSE06-D3(BJ)": null, "rev-vdW-DF2": 11.5, "RPBE": null, "ωB97M-V on a cluster": null}}, {"celsius": 250, "log10_per_second": {"r²SCAN+rVV10": 11.9, "CCSD(T) on a cluster": null, "HSE06-D3(BJ)": null, "rev-vdW-DF2": 11.9, "RPBE": null, "ωB97M-V on a cluster": null}}, {"celsius": 600, "log10_per_second": {"r²SCAN+rVV10": 12.1, "CCSD(T) on a cluster": null, "HSE06-D3(BJ)": null, "rev-vdW-DF2": 12.1, "RPBE": null, "ωB97M-V on a cluster": null}}]}]}, "notes": ["A separate search over sites and conformers found no product of this equation alone that lies more than 0.05 eV below this path's."], "states": {"about": "All of these are r²SCAN+rVV10's, unless a key names another method. An atom's number is its place in the cell, and a bonded neighbour is any atom within about 1.3 times the sum of the covalent radii, which at a saddle can be a mere contact. Energies count from the surface before the step, with any arriving gas far away. An imaginary wavenumber is from DFT's curvature along a direction that the optimiser's model gave, so its size is roughly a lower limit. Stiff vibrations are the harmonic ones above 1300 cm⁻¹, of the atoms around the reacting bonds alone. An atom's moment is that within its Voronoi cell. A slab's gap and edges are those of the whole thin slab at its k-points, surface states and underside included, so they aren't the material's own. The dipole is the whole cell's, and is positive where its positive end is on top. Bader's charges are from VASP's smooth valence density, in basins that critic2 found, and in tests lay up to 0.23 e from those of our DFT code (about 6% of Si's, and 10% of H's). ", "in_order": [{"state": "the surface before the step", "is": "a minimum", "lengths_Å": {"Si81–O57": 1.62}, "bonded_neighbours_Å": {"O57": "Si53 1.61, Si81 1.62", "Si81": "F101 1.57, O85 1.61, O78 1.61, O57 1.62"}, "bader_charges_e": {"O57": -1.63, "Si81": 3.26}, "gap_eV": {"r²SCAN+rVV10": 7.07, "HSE06-D3(BJ)": 8.23}, "band_edges_from_the_vacuum_eV": {"r²SCAN+rVV10": {"highest_filled": -9.39, "lowest_empty": -2.33}, "HSE06-D3(BJ)": {"highest_filled": -10.3, "lowest_empty": -2.07}}, "dipole_e_Å": -1.08, "angles_deg": {"Si81–O57–Si53": 140}}, {"state": "the arriving gas", "is": "an atom of H", "bonded_neighbours_Å": {"H105": "none"}, "bader_charges_e": {"H105": 0.0}, "moments_muB": {"molecule": 1.0, "H105": 1.0}}, {"state": "the adsorbed complex", "is": "a minimum off the path, the lowest that was found with the gas whole, which may lie at another site", "energy_eV": -0.08, "lengths_Å": {"H105–Si81": 3.3, "H105–Si75": 3.37}, "bonded_neighbours_Å": {"Si75": "F99 1.57, O72 1.61, O66 1.61, O51 1.61", "Si81": "F101 1.57, O85 1.61, O78 1.61, O57 1.62", "H105": "none"}, "bader_charges_e": {"Si75": 3.26, "Si81": 3.26, "H105": 0.01}, "moments_muB": {"cell": 1.0, "H105": 0.96}, "gap_eV": {"r²SCAN+rVV10": 5.14, "HSE06-D3(BJ)": 6.9}, "dipole_e_Å": -1.07}, {"state": "the path's start", "is": "a minimum", "energy_eV": -0.05, "lengths_Å": {"Si81–H105": 4.08, "Si81–O57": 1.62}}, {"state": "the saddle", "is": "a saddle", "energy_eV": 1.78, "lengths_Å": {"Si81–H105": 1.46, "Si81–O57": 2.83}, "angles_deg": {"O57–Si81–H105": 68}, "stiff_vibrations_per_cm": [2303], "bonded_neighbours_Å": {"O57": "Si53 1.65", "Si81": "H105 1.46, F101 1.58, O78 1.61, O85 1.61", "H105": "Si81 1.46"}, "bader_charges_e": {"O57": -0.87, "Si81": 3.12, "H105": -0.62}, "moments_muB": {"cell": 1.0, "O57": 0.9}, "gap_eV": {"r²SCAN+rVV10": 1.72, "HSE06-D3(BJ)": 3.35}, "dipole_e_Å": -1.05}, {"state": "the path's end", "is": "a minimum", "energy_eV": 1.72, "lengths_Å": {"Si81–H105": 1.46, "Si81–O57": 2.85}, "stiff_vibrations_per_cm": [2362], "bonded_neighbours_Å": {"O57": "Si53 1.65", "Si81": "H105 1.46, F101 1.59, O78 1.61, O85 1.63", "H105": "Si81 1.46"}, "bader_charges_e": {"O57": -0.88, "Si81": 3.1, "H105": -0.62}, "moments_muB": {"cell": 1.0, "O57": 0.88}, "gap_eV": {"r²SCAN+rVV10": 1.9, "HSE06-D3(BJ)": 3.54}, "dipole_e_Å": -0.99}]}, "structures": {"about": "Positions in Å of the reacting groups and the atoms that hold them, with the vacuum along +z. The minima and saddles are r²SCAN+rVV10's. The slab is periodic in its plane, so two bonded atoms may be printed a cell apart.", "the path's start": "Si53 6.38 9.90 11.32; O57 5.34 11.07 11.73; O78 3.86 13.11 12.39; Si81 5.17 12.27 12.79; O85 6.47 13.22 12.84; F101 4.97 11.67 14.23; H105 3.23 9.48 15.05", "the saddle": "Si53 6.37 9.86 11.31; O57 5.20 11.02 11.49; O78 3.80 13.34 12.41; Si81 4.96 13.02 13.48; O85 6.43 13.30 12.87; F101 4.76 14.07 14.65; H105 4.87 11.67 14.04", "the path's end": "Si53 6.38 9.87 11.32; O57 5.19 10.92 11.75; O78 3.81 13.34 12.42; Si81 4.99 13.16 13.51; O85 6.44 13.07 12.77; F101 5.01 14.51 14.35; H105 4.78 12.03 14.40"}, "notes_on_the_results": {"doubts": ["At the saddle none of the step's own bonds is clearly forming or breaking: each is either well beyond a bond's length or little changed by the unstable mode, in which H105 moves most. So it's either a very loose saddle or that of another motion on the way, such as a group's turning. Values that rest on it are this path's, and a better path may lie lower."]}, "run_times": ["search for the step's paths with the learned potential PET-MAD and D3(BJ) (105 atoms): 6,037 s on 16 vCPUs (AMD EPYC).", "starts for a second search with the learned potential PET-MAD and D3(BJ) (105 atoms): 163 s on 8 vCPUs (Intel Xeon).", "searches for saddles and their ends with a learned potential, and not DFT (105 atoms): 79 s on one shared H100.", "single points on a second search's paths with the learned potential PET-MAD and D3(BJ) (105 atoms): 58 s on 4 vCPUs (AMD EPYC).", "search for the lowest product with the learned potential PET-MAD and D3(BJ) (105 atoms): 366 s on 16 vCPUs (AMD EPYC).", "first guesses at the step's saddles with the learned potential PET-MAD and D3(BJ) (105 atoms): 257 s on 16 vCPUs (AMD EPYC).", "relaxations with a learned potential, and not DFT (105 atoms): 34 s on one shared H100.", "checks of the proposed structures with the learned potential PET-MAD and D3(BJ) (105 atoms): 27 s on 8 vCPUs (AMD EPYC).", "search for open lines to the bond with the learned potential PET-MAD and D3(BJ) (105 atoms): 411 s on 16 vCPUs (AMD EPYC).", "search for an intact product with the learned potential PET-MAD and D3(BJ) (105 atoms): 313 s on 16 vCPUs (Intel Xeon).", "single points of a molecule or a capped cluster in HSE06-D3(BJ), ωB97M-V, r²SCAN+rVV10, in a triple-zeta basis, in PySCF, 5 runs (1 to 12 atoms): 7 to 297 s each on 8 vCPUs (AMD EPYC, Intel Xeon).", "CCSD(T) of a molecule or a capped cluster in a triple-zeta basis, with MP2 in a quadruple-zeta one, in PySCF, 2 runs (1 to 11 atoms): 4 to 121 s each on 8 vCPUs (AMD EPYC, Intel Xeon).", "CCSD(T) of a molecule or a capped cluster in a triple-zeta basis, with MP2 in a quadruple-zeta one, in PySCF, 3 runs (12 atoms): 555 to 813 s each on 16 vCPUs (AMD EPYC, Intel Xeon)."]}